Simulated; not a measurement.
{"film": "amorphous Ga–Zn oxide (Ga:Zn = 1:5)", "defect": "one added H", "method": "Plane-wave PAW DFT in VASP 6.6.1, with the potentials In_d, Ga_d_GW, Zn, O and H, at 450 eV, in a periodic amorphous cell of about 72 metal atoms, made self-consistent at the one k-point (¼, ¼, ¼). Each run begins with a rough one in PBEsol, which in a charged cell gives a BRMIX warning, as it starts from neutral atoms. Every run is a single point at a structure that r²SCAN relaxed in our DFT code, in a cell that a learned potential had quenched. A defect's structure is a minimum from a search about one site. It needn't be the lowest there, nor its charge the stable one. The cell has one defect for about 100 O, and a uniform background cancels any charge. Its O are matched to the perfect film's by the least movement, which also names any vacant site, and a distance from the defect is from the nearest of that site and its H. r²SCAN and LAK are meta-GGAs, and HSE06 is a screened hybrid. A quadrupole coupling, as NMR sees it, is C_Q = eQV_zz/h, where V_zz is the largest principal value in size of the electric field gradient at the nucleus, with the atoms at rest and no spin. η is that tensor's asymmetry, from 0 to 1, and near 1 the sign of C_Q means little. Q is 2.85783 for ²H, −25.58 for ¹⁷O, 772 for ¹¹⁵In, 107 for ⁷¹Ga and 122 for ⁶⁷Zn, in mb (Pyykkö, Mol. Phys. 116, 1328, 2018), the last good to 8%. The cores are frozen, so their polarisation is left out. The atoms described are any H, any hydroxyl's O, the nearest metal to any H on metal and, where electrons are trapped, the nearby metal or pair of metals whose spheres gain most s electrons in r²SCAN. Beside an H, those must also match the metals that hold the electrons in our DFT code. If that leaves no O or no metal, the most changed one is added, which is that within 4 Å whose 1s level the defect moves most, up or down. In, Ga and Zn count as bonded to O within 2.65, 2.35 and 2.5 Å, and to H within 2.45, 2.2 and 2.25, and H to O within 1.3.", "film's_making": "The film is modelled by 7 cubic, periodic and stoichiometric cells of 150 atoms, with no surface and no hydrogen of their own. A learned potential cooled each from a melt, at 30 K/ps from 1,900 to 700 K, at no pressure. Most compositions were cooled more slowly, but those like this one then tend to crystallise. 1 more of this film's cells was dropped for beginning to crystallise. r²SCAN relaxed the cells to zero pressure, though a cube keeps a shear stress of about 1 GPa, and aged them: it put a vacancy (neutral, and +2) or a proton at each O, or a hydride beside each metal atom, relaxed, undid that and relaxed again, and kept any form that was over 0.04 eV lower with no O–O or metal–metal bond. A wider search can still find lower ones. A sputtered or ALD film isn't made so, and its structure may differ.", "known_errors": "Against PySCF's r²SCAN with all electrons in 11 small molecules, the gradients at In, Ga and Zn were on average 10 to 12% too small with the usual potentials, and 2 to 4% with semicore ones, which free the next s and p shells. With either they were about 4% too small at O, and 3% too large at H. In four cells of amorphous InGaZnO₄, semicore potentials raised In's by 10%, Ga's by 9% and Zn's by 4%. No value here is corrected for that. In five defects' cells with the usual potentials, a cutoff of 600 eV or four k-points moved an element's in r²SCAN by under 1% on average. No larger cell was tried, and no second code has repeated a film.", "lab_check": "Against seven measured couplings of Zn, Ga and O in crystalline oxides and hydroxides, r²SCAN's median miss was 20%, which misses our bar of 15%, LAK's 20% and HSE06's 18%. r²SCAN's were 20 to 26% too small at three Ga, 43% at the one Zn, and up to 17% too large at three O. With semicore potentials, which we tried afterwards, its median miss was 18%. We found none at In or H, or in a film.", "series": "Quadrupole couplings: added H atoms in amorphous Ga–Zn oxide (Ga:Zn = 1:5)", "cell": {"name": "cell 1, site 107", "atoms_with_no_defect": "Ga12 Zn60 O78", "side_Å": 12.43, "film's_density_g/cm³": 5.27}, "charge": "+1", "hydrogen_is": "a hydroxyl", "atoms_within_4_Å_of_the_defect_or_described_below,_by_their_numbers_in_this_cell,_xyz_in_Å": "H 150: 0.00 0.00 0.00; O 149: -0.16 0.81 0.51; Zn 27: -0.21 0.41 2.40; O 111: 1.67 -1.84 -0.12; O 120: -1.99 -1.48 -0.60; Zn 28: -0.20 -2.56 -0.18; Zn 18: 2.09 -0.43 -1.46; Zn 26: -1.30 2.20 -0.54; Zn 40: 1.32 2.31 0.30; O 100: 0.51 -0.51 -2.63; Zn 62: -1.42 -0.66 -2.32; O 108: 2.59 1.37 -0.82; O 103: -2.37 0.99 -1.66; O 107: 0.27 3.16 -1.20; O 77: -1.03 -1.27 2.98; Zn 64: -3.43 -0.02 -0.34; O 142: 0.69 3.17 1.87; O 117: 1.42 0.36 3.57; O 109: -0.21 -3.67 1.41; O 141: -1.69 1.48 3.27", "nuclei": [{"nucleus": "²H of atom 150", "is": "a hydroxyl's H", "neighbours_(and_how_many_O_each_metal_has)": "nearest O at 0.967 and 2.48 Å; its O has Zn at 1.94 Å (4 O), Zn at 2.08 Å (4 O), Zn at 2.12 Å (4 O)", "C_Q_MHz": {"r²SCAN": 0.298, "LAK": 0.299, "HSE06": 0.299}, "η": {"r²SCAN": 0.04, "LAK": 0.04, "HSE06": 0.04}}, {"nucleus": "¹⁷O of atom 149", "is": "a hydroxyl's O", "neighbours_(and_how_many_O_each_metal_has)": "Zn at 1.94 Å (4 O), Zn at 2.08 Å (4 O), Zn at 2.12 Å (4 O); H at 0.967 Å", "from_the_defect_Å": 0.97, "in_the_perfect_film": "Zn at 1.88 Å (4 O), Zn at 1.97 Å (4 O), Zn at 2.01 Å (4 O), Zn at 2.06 Å (4 O)", "moved_from_there_Å": 0.19, "in_the_perfect_film_in_r²SCAN": {"C_Q_MHz": 2.31, "η": 0.92}, "C_Q_MHz": {"r²SCAN": -6.4, "LAK": -6.65, "HSE06": -6.49}, "η": {"r²SCAN": 0.62, "LAK": 0.57, "HSE06": 0.63}}, {"nucleus": "⁶⁷Zn of atom 18", "is": "the most changed metal within 4 Å", "neighbours": "O at 1.96, 1.97, 1.99 and 2.03 Å; nearest metal Zn at 2.63 Å", "from_the_defect_Å": 2.59, "in_the_perfect_film": "O at 1.90, 1.96, 2.01 and 2.02 Å; nearest metal Zn at 2.83 Å", "moved_from_there_Å": 1.15, "in_the_perfect_film_in_r²SCAN": {"C_Q_MHz": 17.7, "η": 0.6}, "C_Q_MHz": {"r²SCAN": 14.1, "LAK": 14.5, "HSE06": 14.5}, "η": {"r²SCAN": 0.15, "LAK": 0.14, "HSE06": 0.14}}], "other_atoms_within_4_Å": {"columns": "the atom (and its neighbours), its distance from the defect in Å, C_Q in MHz in the perfect film in r²SCAN, the same here in r²SCAN, LAK and HSE06, and η here in r²SCAN", "rows": ["Zn 27 (4 O) 2.45 -24.6 -11.4 -11.4 -11.6 0.59", "O 111 (Zn4, was Zn3) 2.48 -2.37 -3.09 -2.96 -3.14 0.12", "O 120 (GaZn3) 2.55 -2.02 -3.08 -2.94 -3.19 0.45", "Zn 28 (4 O) 2.58 20.8 19.5 19.8 20.0 0.41", "Zn 26 (4 O) 2.61 11.1 20.8 21.3 21.3 0.19", "Zn 40 (4 O) 2.67 -24.7 -28.1 -28.2 -30.1 0.52", "O 100 (Zn4) 2.73 -2.06 -1.45 -1.33 1.48 0.93", "Zn 62 (4 O) 2.80 21.4 17.6 17.8 18.0 0.94", "O 108 (Zn4) 3.04 1.67 2.09 -2.10 2.11 0.97", "O 103 (Zn4) 3.06 -1.30 -1.22 -1.09 -1.27 0.53", "O 107 (Zn4) 3.39 3.87 3.78 3.51 3.98 0.38", "O 77 (GaZn2) 3.40 -4.61 -4.76 -4.44 -4.98 0.88", "Zn 64 (4 O) 3.45 37.9 35.6 36.2 36.2 0.50", "O 142 (Zn3) 3.75 4.53 5.00 4.72 5.14 0.55", "O 117 (Zn4) 3.86 2.85 2.74 2.67 2.77 0.59", "O 109 (GaZn2) 3.94 4.33 4.22 3.92 4.41 0.58", "O 141 (Zn4) 3.96 1.42 1.56 1.47 1.63 0.18"]}, "run_times": ["r²SCAN ground state, with core levels and field gradients, in VASP, 2 runs (150 to 151 atoms): 291 to 622 s each on 16 vCPUs (AMD EPYC, Intel Xeon).", "LAK ground state, with core levels and field gradients, in VASP (151 atoms): 527 s on 16 vCPUs (Intel Xeon).", "HSE06 ground state, with core levels and field gradients, in VASP (151 atoms): 2,340 s on 16 vCPUs (AMD EPYC)."]}